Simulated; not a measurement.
{"formula": "Cs2ZnSe2", "space_group": "Ibam", "property": "Bader charges", "method": {"name": "r²SCAN+rVV10, with Bader's analysis of the density", "program": "our DFT code", "known_error": "In our tests on over 100 crystals, our DFT code's and VASP's mean charges of an element differed by 0.01 e in the median, and by about 0.3 e at most, in perchlorates, where our DFT code's match a calculation with all the electrons."}, "notes": ["A Bader charge is not an oxidation state: in a salt it's usually smaller, and in an alloy it also counts how the atoms share the space.", "Our own script averages the atoms' charges, and gives any maximum of the density on a bond between two like atoms of a non-metal or metalloid to those atoms.", "The remaining notes are on the crystal's structure and ground state.", "The gap in r²SCAN+rVV10 is typically 20 to 30% too narrow, by our tests."], "structure": {"cell": {"a": 7.386, "b": 14.281, "c": 6.619}, "sites": [["Cs", "8j", 0.1689, 0.3527, 0], ["Zn", "4a", 0, 0, 0.25], ["Se", "8j", 0.1747, 0.0953, 0]], "relaxed_in": "r²SCAN+rVV10", "starting_structure": "a calculated one, made by putting other elements into a structure from the Materials Project or the Crystallography Open Database and relaxing it with the learned potential PET-OMat"}, "values": {"mean_charges_e": {"Cs": 0.77, "Zn": 0.76, "Se": -1.15}, "mean_basin_volumes_Å3": {"Cs": 39.8, "Zn": 13.9, "Se": 40.3}}, "ground_state": {"method": "r²SCAN+rVV10", "program": "our DFT code", "energy_above_hull_meV_per_atom": 0, "magnetic_order": "none"}, "run_times": {"this_property": ["Our DFT code, r²SCAN+rVV10 single point with Bader charges (10 atoms, 120 k-points): 45 s on 4 vCPUs (Intel Xeon)."]}}